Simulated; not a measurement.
{"formula": "Ba2GeP2", "space_group": "P2_1/c", "property": "point defect", "of": {"defect": "O on P's site", "site": ["P", "4e", 0.2369, 0.5988, 0.6582]}, "method": {"name": "r²SCAN+rVV10 supercell at one k-point, searched from several starting structures in PBEsol, corrected for its size, and set against HSE06's band edges", "program": "VASP 6.6.1, with our DFT code for the band edges and the permittivity, and pydefect 0.10.1 for the correction"}, "notes": ["Charges from +3 to −3 were calculated, in a supercell of 60 atoms whose images lie 9.5 Å apart. There, at one mean-value k-point, away from Γ, VASP relaxed 26 defect structures with PBEsol, and then, with r²SCAN+rVV10, the best at each charge that the defect held. A relaxation stops, often at its first step in the second functional, once it is predicted to gain under 4 meV more in the first or 8 meV in the second, and that gain is counted. One that runs out of steps may have up to 50 meV left. The size correction (after Kumagai and Oba) uses a static permittivity of 14.8 to 19.2 by axis. Of two sites it is on the one that is lowest at a charge of +1, by 0.08 eV in PBEsol. Its other charges were started only there, and on another site its levels may differ.", "O₂ is taken as no richer than at 1000 K and 1 bar, and all else is at 0 K."], "caution": "Some of these results are doubtful; see the notes after them.", "values": {"host_band_gap_eV": 0.94, "stable_charges": [1, -1], "transition_levels": [{"charges": "+1/-1", "above_valence_band_eV": 0.5, "below_conduction_band_eV": 0.44}], "formation_energy_with_fermi_level_at_valence_band_top_eV": {"+1": 1.08, "-1": 2.08, "-2": 3.27, "-3": 4.53}, "formation_energy_with_fermi_level_in_mid_gap_eV": 1.55, "growth_for_these_energies": {"favours_the_defect": "most", "chemical_potentials_from_elements_at_0_K_eV": {"O": -4.41, "P": -1.12}, "in_equilibrium_with": ["solid BaGe₂ from the Materials Project", "solid Ba₅P₄ from the Materials Project", "solid Ba₃(PO₄)₂ from the Materials Project"]}}, "structure": {"cell": {"a": 8.561, "b": 9.536, "c": 7.493, "beta": 105.97}, "sites": [["Ba", "4e", 0.0077, 0.1427, 0.2611], ["Ba", "4e", 0.4805, 0.6628, 0.0993], ["Ge", "4e", 0.357, 0.0296, 0.9737], ["P", "4e", 0.2369, 0.5988, 0.6582], ["P", "4e", 0.2446, 0.096, 0.6726]], "relaxed_in": "r²SCAN+rVV10", "starting_structure": "a calculated one from the Materials Project"}, "ground_state": {"method": "r²SCAN+rVV10", "program": "our DFT code", "energy_above_hull_meV_per_atom": 0, "magnetic_order": "none"}, "notes_on_the_results": {"notes": ["Aligned by the mean electrostatic potential, HSE06's valence-band top lies 0.19 eV below r²SCAN+rVV10's, and its conduction-band bottom 0.10 eV above r²SCAN+rVV10's, whose gap is 0.65 eV with the supercell's settings. Unless it is said below, a deep level stays put while those edges move, so its depth changes by that edge's shift.", "The level (+1/−1) takes more than one electron at once (negative U), and there the charge 0 lies 0.13 eV higher with its electron self-trapped (and its self-interaction taken out).", "At a charge of +1, it has 1 Ge at 1.85 Å, where P had 1 Ge at 2.29 Å, and lies 0.7 Å off the site. At a charge of −1, it has 4 Ba at 2.54 to 2.66 Å, where P had 1 Ge at 2.29 Å (of which 1 Ge is now 3.48 Å away), and lies 1.2 Å off the site, and one Ba atom has moved 1.0 Å towards the defect's site.", "The following capture's numbers are only for information, and aren't settled, since one of its two states is never stable. At a charge of 0 the defect can capture a hole from the valence-band top, which frees 0.63 eV. The atoms then move, by 7.7 amu^½ Å in mass-weighted distance, and give 0.26 eV to phonons, so the emission peaks at 0.37 eV. Of that relaxation, 0.03 eV is the correction for the cell's size, mostly for the ions' polarisation beyond it. The motion and its forces are only those within the cell. By the forces that set off that motion, the phonons' mean energy is 24 meV, and so the Huang–Rhys factor is 11. That makes the band 0.19 eV wide at half its height in the cold, and 0.28 eV at 300 K. The two states' parabolas cross 0.13 eV up, which is the classical barrier to capture without light. Any error in HSE06's gap passes into these energies. This capture is at the level (+1/0), 0.63 eV above the valence-band top and 0.31 eV below the conduction-band bottom. That isn't among the levels above, since the state at a charge of 0 misses being stable by 0.13 eV where it comes nearest. In that state the electron traps itself. 22% of its orbital is on one Ge, with 12% on another Ge, 7% on one O and 14% in all on two P nearby. The first Ge's 2 bonds to P, of 2.28 Å, lengthen by 0.04 Å, and its bond to Ge, of 2.52 Å, lengthens by 0.10 Å.", "With the Fermi level at the valence-band top, the formation energy is 3.89 eV at a charge of +3, 3.90 eV at +2 and 1.70 eV at 0. By these runs those charges are never stable, and in a larger cell the defect may not keep +3 and +2.", "At a charge of −2 and −3, where it isn't stable, the last carriers may be the band's own, which only so small a cell holds near the defect. Only the nearest neighbours are listed, so longer bonds may be left out.", "The remaining notes are on the crystal's structure and ground state.", "At its size, the gap in r²SCAN+rVV10 is typically 20 to 40% too narrow, by our tests, and can be under half the real one."], "on_the_method": {"known_error": "Twenty donors' levels were 0.15 eV from measured ones on average, but the seven deeper than 0.1 eV were 0.4 off and the worst 1.4; formation energies were 0.5 eV off for Schottky and Frenkel pairs, nearly all in halides, and a like calculation of neutral oxygen vacancies was 0.8 eV off."}}, "run_times": {"this_property": ["Our DFT code, r²SCAN single point (20 atoms, 20 k-points): 18 s on 4 vCPUs (AMD EPYC).", "Our DFT code, r²SCAN single point (20 atoms, 72 k-points): 11 s on 16 vCPUs (AMD EPYC).", "Our DFT code, r²SCAN single point with band energies, 5 runs (20 atoms): from 12 s (36 k-points, bands at 4 k-points) to 28 s (40 k-points, bands at 103 k-points) on 16 vCPUs, summing to 95 s.", "Our DFT code, HSE06 single point with band energies (20 atoms, 36 k-points, bands at 2 k-points): 4.2 min on 32 vCPUs (Intel Xeon).", "Our DFT code, r²SCAN DFPT Γ-point phonons, permittivity and Born charges with their ground state (20 atoms, 40 k-points, further k-points of its own for the field's response): 3.3 min on 16 vCPUs (Intel Xeon).", "pydefect, finite-size charge corrections, 46 runs: 2 to 7 s each on 4 vCPUs, summing to 2.0 min.", "Its runs, timed or not, include those on the perfect crystal, and any on an element, but not those behind its hull of competing phases."]}}